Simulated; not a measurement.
{"formula": "C20H12N2O4Pb", "space_group": "P-1", "property": "relaxed structure and formation energy", "method": {"name": "r²SCAN+rVV10", "program": "dft", "known_error": "On molecular and organic crystals with hydrogen in our tests, none with a Hubbard U, it put 14 formation energies 0.1 eV per atom below their measured enthalpies, and made volumes 5% too small, on average. Its competing phases and elements may have used any of our builds. Put on one zero, their energies agreed within 0.13 meV per atom in nine of ten, but about one magnetic run in fifty ended in another state."}, "notes": ["The values with spin–orbit coupling rest on a further run, with no atom moved. All the others leave it out.", "The hull is built from a list of measured and predicted phases of these elements, in the same method. Most of those were relaxed by a learned potential and then loosely by DFT, which in a few left the potential's cell as it was.", "Without spin–orbit coupling, which lowers free atoms of Tl, Pb, Bi and Po, the cohesive energy is too high.", "The formation energy leaves out zero-point energy, which matters with so much hydrogen.", "An organic compound can lie far above the hull and still keep, since its bonds change only over high barriers.", "The groups are judged by their atoms' distances, and leave out bonds to metals.", "A label such as N1 counts that element's sites, in the structure's order.", "The formation energy is relative to N₂ molecules, H₂ molecules, fcc Pb, graphite and O₂ molecules.", "Our list of phases has no other structure of this formula, so none was compared.", "The gap in r²SCAN+rVV10 is typically 20 to 30% too narrow, by our tests."], "structure": {"cell": {"a": 7.437, "b": 9.813, "c": 13.014, "alpha": 67.5, "beta": 82.45, "gamma": 71.07}, "sites": [["N", "2i", 0.0514, 0.2488, 0.201], ["N", "2i", 0.1966, 0.854, 0.8683], ["H", "2i", 0.0713, 0.2875, 0.7844], ["H", "2i", 0.0621, 0.4755, 0.5714], ["H", "2i", 0.1461, 0.2409, 0.5224], ["H", "2i", 0.1602, 0.2873, 0.3202], ["H", "2i", 0.1926, 0.8261, 0.174], ["H", "2i", 0.2903, 0.3856, 0.8465], ["H", "2i", 0.4121, 0.9524, 0.8389], ["H", "2i", 0.4249, 0.9305, 0.0363], ["H", "2i", 0.4006, 0.4373, -0.008], ["H", "2i", 0.3886, 0.4123, 0.1933], ["H", "2i", 0.3666, 0.6359, 0.3313], ["H", "2i", 0.4836, 0.0694, 0.5452], ["Pb", "2i", 0.1588, 0.8879, 0.6551], ["C", "2i", 0.0682, 0.2826, 0.8693], ["C", "2i", 0.0733, 0.7928, 0.9427], ["C", "2i", 0.0557, 0.2614, 0.0936], ["C", "2i", 0.0666, 0.7802, 0.0551], ["C", "2i", 0.1887, 0.3354, 0.9032], ["C", "2i", 0.1835, 0.3278, 0.0152], ["C", "2i", 0.1689, 0.3013, 0.2333], ["C", "2i", 0.1964, 0.8317, 0.0887], ["C", "2i", 0.2061, 0.3988, 0.5804], ["C", "2i", 0.2223, 0.8992, 0.3749], ["C", "2i", 0.2543, 0.2673, 0.5536], ["C", "2i", 0.2873, 0.5807, 0.6448], ["C", "2i", 0.3162, 0.9027, 0.9019], ["C", "2i", 0.3224, 0.8918, 0.012], ["C", "2i", 0.3036, 0.3847, 0.0518], ["C", "2i", 0.2969, 0.3718, 0.1611], ["C", "2i", 0.3422, 0.4348, 0.6211], ["C", "2i", 0.422, 0.795, 0.3908], ["C", "2i", 0.4412, 0.1719, 0.5666], ["C", "2i", 0.4727, 0.6638, 0.3626], ["O", "2i", 0.1397, 0.6864, 0.5965], ["O", "2i", 0.1136, 0.8871, 0.3149], ["O", "2i", 0.1697, 0.9997, 0.4211], ["O", "2i", 0.3857, 0.5935, 0.7101]], "relaxed_in": "r²SCAN+rVV10", "before_relaxation": {"source": "a measured one from the Crystallography Open Database", "space_group": "P-1", "cell": {"a": 7.549, "b": 9.786, "c": 13.148, "alpha": 69.75, "beta": 80.54, "gamma": 71.34}, "sites": [["N", "2i", 0.0689, 0.2409, 0.2042], ["N", "2i", 0.1784, 0.8613, 0.8598], ["H", "2i", 0.0581, 0.3081, 0.8038], ["H", "2i", 0.0906, 0.4659, 0.5638], ["H", "2i", 0.1766, 0.2434, 0.5216], ["H", "2i", 0.1915, 0.277, 0.3078], ["H", "2i", 0.1979, 0.8163, 0.1497], ["H", "2i", 0.2586, 0.3943, 0.8556], ["H", "2i", 0.3729, 0.9606, 0.8385], ["H", "2i", 0.3879, 0.9338, 0.0194], ["H", "2i", 0.3898, 0.4324, 0.005], ["H", "2i", 0.3933, 0.3964, 0.185], ["H", "2i", 0.4015, 0.6355, 0.3297], ["H", "2i", 0.4785, 0.0851, 0.5472], ["Pb", "2i", 0.1368, 0.8947, 0.6527], ["C", "2i", 0.06, 0.2971, 0.8769], ["C", "2i", 0.0632, 0.7928, 0.9365], ["C", "2i", 0.0663, 0.2613, 0.0979], ["C", "2i", 0.0658, 0.7734, 0.0462], ["C", "2i", 0.179, 0.3475, 0.9077], ["C", "2i", 0.1872, 0.3314, 0.0186], ["C", "2i", 0.1888, 0.2907, 0.2344], ["C", "2i", 0.1917, 0.8277, 0.077], ["C", "2i", 0.2113, 0.4011, 0.5758], ["C", "2i", 0.2362, 0.895, 0.3704], ["C", "2i", 0.2623, 0.2687, 0.55], ["C", "2i", 0.2777, 0.5884, 0.6423], ["C", "2i", 0.2945, 0.9124, 0.8907], ["C", "2i", 0.3039, 0.8966, 0.0001], ["C", "2i", 0.3093, 0.3834, 0.0546], ["C", "2i", 0.311, 0.3628, 0.1608], ["C", "2i", 0.3366, 0.4402, 0.6198], ["C", "2i", 0.4316, 0.7911, 0.3884], ["C", "2i", 0.442, 0.1735, 0.5665], ["C", "2i", 0.4856, 0.6585, 0.3611], ["O", "2i", 0.1351, 0.6875, 0.5971], ["O", "2i", 0.1398, 0.8829, 0.3071], ["O", "2i", 0.1768, 0.9947, 0.4192], ["O", "2i", 0.3675, 0.6076, 0.7049]]}}, "values": {"formation_energy_eV_per_atom": -0.21, "energy_above_hull_meV_per_atom": 181, "cohesive_energy_eV_per_atom": 5.5, "band_gap_eV": 2.47, "gap_is_direct": true, "least_direct_gap_eV": 2.47, "density_g_per_cm3": 2.21, "volume_Å3_per_atom": 10.64, "magnetic_order": "none", "formation_energy_with_spin_orbit_eV_per_atom": -0.203, "band_gap_with_spin_orbit_eV": 2.45, "least_direct_gap_with_spin_orbit_eV": 2.45, "covalent_groups_of_non_metals_per_formula_unit": {"C12H8N2": 1, "C8H4O4": 1}, "dimensions_of_bonding": 1, "is_polar": false, "nearest_neighbours_Å": {"H–C": 1.08, "C–O": 1.26, "N–C": 1.32, "C–C": 1.36, "Pb–O": 2.42}, "neighbours": {"N1 and N2": "2 C at 1.32 to 1.35 Å (119° apart) and 1 Pb at 2.53 to 2.71 Å", "H1, H2, H3, H4, H5, H6, H7, H8, H9, H10, H11 and H12": "1 C at 1.08 to 1.09 Å", "Pb": "5 O at 2.42 to 2.81 Å and 2 N at 2.53 and 2.71 Å", "C1, C5, C8, C9, C11, C14, C15, C16, C19 and C20": "1 H at 1.08 to 1.09 Å and 2 C at 1.36 to 1.43 Å (C–C–C 118 to 121°)", "C2 and C3": "1 N at 1.35 Å and 2 C at 1.42 to 1.44 Å", "C4, C6, C17 and C18": "3 C at 1.39 to 1.50 Å", "C7 and C13": "1 H at 1.08 to 1.09 Å, 1 N at 1.32 to 1.33 Å and 1 C at 1.40 Å (N–C–C 123°)", "C10 and C12": "2 O at 1.26 to 1.28 Å (122 to 123° apart) and 1 C at 1.49 to 1.50 Å", "O1, O2 and O4": "1 C at 1.26 to 1.27 Å and 1 Pb at 2.42 to 2.70 Å (C–O–Pb 86 to 99°)", "O3": "1 C at 1.28 Å and 2 Pb at 2.49 and 2.81 Å"}, "shortest_distances_of_other_pairs_Å": {"Pb–C": 2.89}, "lowest_mixture_of_other_formulas": [{"formula": "C", "share_of_atoms": 0.49}, {"formula": "NH3·H2O", "space_group": "Pbca", "share_of_atoms": 0.359, "formation_energy_eV_per_atom": -0.675}, {"formula": "Pb3(CO3)2(OH)2", "space_group": "C2", "share_of_atoms": 0.096, "formation_energy_eV_per_atom": -1.428, "structure_is_from": "our own calculations"}, {"formula": "CH4", "space_group": "I-43m", "share_of_atoms": 0.048, "formation_energy_eV_per_atom": -0.258, "structure_is_from": "the Materials Project"}, {"formula": "Pb", "share_of_atoms": 0.006}], "energy_above_that_mixture_meV_per_atom": 181}, "measured": ["Measured at 295 K: a = 7.549 Å, b = 9.786 Å, c = 13.148 Å, α = 69.75°, β = 80.54° and γ = 71.34° (Wang et al., Acta Crystallographica E, 2005; COD 2205250). The relaxed volume is 3.7% smaller. In the measured cell, the relaxed fractional coordinates put every atom but H within 0.22 Å of its measured place, and every H within 0.38 Å. A measured place of H is often rough, above all where it was found with X-rays, which hardly see H and put it too near the atom that it is bonded to."], "notes_on_the_results": {"notes": ["DFT reaches this structure both by itself and after a learned potential has taken the relaxation's first steps. No distortion of lower symmetry was looked for, except any that an order of spins or orbitals brings, so the crystal may be unstable against one.", "Through its 2 N and 5 O, Pb shares an edge with 1 Pb. That count leaves out C.", "The strongest bonds, judged by their lengths, form chains, and the shortest contact between those is H–H at 1.93 Å. Between atoms other than H it is Pb–O at 2.81 Å.", "No moments survive from a start with parallel spins.", "The band gap is direct, at the zone-boundary point k = (0, 0.5, 0.5). Here k is in the reciprocal axes of the conventional cell."]}, "run_times": {"relaxation_and_ground_state": ["The learned potential PET-MAD, first guess at the structure, which DFT may not use (78 atoms): 42 s on 4 vCPUs (AMD EPYC).", "r²SCAN+rVV10 single point, 3 runs (78 atoms): from 8 s (12 k-points) to 23 s (18 k-points, spin-polarised) on 16 vCPUs (AMD EPYC), summing to 52 s.", "r²SCAN+rVV10 relaxation, 4 runs (78 atoms): from 15 s (12 k-points, 2 steps) to 58 s (12 k-points, 15 steps) on 16 vCPUs (AMD EPYC), summing to 2.3 min.", "r²SCAN+rVV10 single point with band energies, 2 runs (78 atoms, 18 k-points): 14 s (bands at 7 k-points) and 33 s (bands at 68 k-points) on 16 vCPUs (AMD EPYC).", "r²SCAN+rVV10+SOC single point with band energies (78 atoms, 12 k-points, bands at 12 k-points): 41 s on 16 vCPUs (AMD EPYC).", "Together these used 76 vCPU-minutes."]}}